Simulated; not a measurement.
{"formula": "C2H8BiGeNS4", "space_group": "P2_1", "property": "relaxed structure and formation energy", "method": {"name": "r²SCAN+rVV10", "program": "our DFT code", "known_error": "On molecular and organic crystals with hydrogen in our tests, none with a Hubbard U, it put 14 formation energies 0.1 eV per atom below their measured enthalpies, and made volumes 5% too small, on average. Its competing phases and elements may have used one too. Put on one zero, their energies agreed within 0.13 meV per atom in nine of ten, but about one magnetic run in fifty ended in another state."}, "notes": ["The values with spin–orbit coupling rest on a further run, with no atom moved. All the others leave it out. In our tests on six compounds, our DFT code and VASP differed by 0.01 eV per atom on average in the coupling's effect on the formation energy.", "The hull is built from a list of measured and predicted phases of these elements, in the same method. Most of those were relaxed by a learned potential and then loosely by DFT, which in a few left the potential's cell as it was.", "Without spin–orbit coupling, which lowers free atoms of Tl, Pb, Bi and Po, the cohesive energy is too high.", "The formation energy leaves out zero-point energy, which matters with so much hydrogen, and in our tests those of compounds rich in N–H bonds lay 0.06 to 0.19 eV per atom below their measured enthalpies.", "The groups are judged by their atoms' distances, and leave out bonds to metals.", "A label such as H1 counts that element's sites, in the structure's order.", "Without spin–orbit coupling, the gap in r²SCAN+rVV10 of a compound of Pb, Bi or Po can be far wider than the real one, as it is in PbTe and Bi₂Te₃.", "With spin–orbit coupling a gap in r²SCAN+rVV10 is usually too narrow, so it needn't be nearer the real one than the gap without."], "values": {"formation_energy_eV_per_atom": -0.314, "energy_above_hull_meV_per_atom": 24, "cohesive_energy_eV_per_atom": 3.72, "band_gap_eV": 2.35, "gap_is_direct": false, "least_direct_gap_eV": 2.49, "density_g_per_cm3": 3.25, "volume_Å3_per_atom": 13.69, "magnetic_order": "none", "formation_energy_with_spin_orbit_eV_per_atom": -0.295, "band_gap_with_spin_orbit_eV": 1.94, "least_direct_gap_with_spin_orbit_eV": 2.04, "covalent_groups_of_non_metals_per_formula_unit": {"C2H8N": 1}, "dimensions_of_bonding": 2, "is_polar": true, "nearest_neighbours_Å": {"N–H": 1.03, "H–C": 1.09, "Ge–S": 2.19, "Bi–S": 2.7}, "neighbours": {"N": "2 H at 1.03 and 1.05 Å (107° apart) and 2 C at 1.48 Å (C–N–C 113°)", "H1, H2, H3, H6, H7 and H8": "1 C at 1.09 Å", "H4": "1 N at 1.05 Å, facing 1 S at 2.23 Å (N–H···S 162°)", "H5": "1 N at 1.03 Å, facing 1 S at 2.48 Å (N–H···S 148°)", "Bi": "6 S at 2.70 to 3.20 Å [1 more S at 3.54 Å]", "Ge": "4 S at 2.19 to 2.25 Å [GeS₄ tetrahedron, angles 101 to 116°]", "C1 and C2": "3 H at 1.09 Å and 1 N at 1.48 Å", "S1 and S3": "1 Ge at 2.19 to 2.20 Å and 1 Bi at 2.78 to 2.88 Å (Ge–S–Bi 88 to 90°)", "S2": "1 Ge at 2.25 Å and 2 Bi at 2.72 and 2.98 Å", "S4": "1 Ge at 2.21 Å and 2 Bi at 2.70 and 3.20 Å"}, "shortest_distances_of_other_pairs_Å": {"Bi–Ge": 3.56}, "lowest_mixture_of_other_formulas": [{"formula": "CH4", "space_group": "I-43m", "share_of_atoms": 0.333, "formation_energy_eV_per_atom": -0.258, "structure_is_from": "the Materials Project"}, {"formula": "(NH4)2Ge(NH3)S3·2NH3", "space_group": "P-1", "share_of_atoms": 0.266, "formation_energy_eV_per_atom": -0.414, "structure_is_by_analogy": true}, {"formula": "Bi2S3", "space_group": "Pnma", "share_of_atoms": 0.147, "formation_energy_eV_per_atom": -0.454, "structure_is_from": "the Materials Project"}, {"formula": "GeS2", "space_group": "I-42d", "share_of_atoms": 0.146, "formation_energy_eV_per_atom": -0.399, "structure_is_from": "the Materials Project"}, {"formula": "(NH4)2S5", "space_group": "P2_1/c", "share_of_atoms": 0.058, "formation_energy_eV_per_atom": -0.3, "structure_is_from": "the Materials Project"}, {"formula": "C", "share_of_atoms": 0.051}], "energy_above_that_mixture_meV_per_atom": 24}, "structure": {"cell": {"a": 6.663, "b": 6.853, "c": 10.616, "beta": 106.26}, "sites": [["N", "2a", 0.1873, -0.0084, 0.3591], ["H", "2a", -0.0143, 0.1968, 0.4054], ["H", "2a", 0.033, 0.4556, 0.5349], ["H", "2a", 0.1404, 0.5113, 0.7052], ["H", "2a", 0.1743, 0.8492, 0.3222], ["H", "2a", 0.2176, 0.0811, 0.2882], ["H", "2a", 0.3656, 0.1456, 0.5241], ["H", "2a", 0.3506, 0.8899, 0.5471], ["H", "2a", 0.5104, -0.0158, 0.4507], ["Bi", "2a", 0.2644, 0.0789, 0.958], ["Ge", "2a", 0.2843, 0.5006, 0.1564], ["C", "2a", 0.0152, 0.5421, 0.617], ["C", "2a", 0.3664, 1.0033, 0.4786], ["S", "2a", 0.073, 0.5396, 0.2798], ["S", "2a", 0.0939, 0.4411, 0.9493], ["S", "2a", 0.4827, 0.2393, 0.1978], ["S", "2a", 0.4888, 0.7587, 0.1698]], "relaxed_in": "r²SCAN+rVV10", "before_relaxation": {"source": "a calculated one from the Materials Project", "space_group": "P2_1", "cell": {"a": 6.928, "b": 7.162, "c": 10.954, "beta": 104.88}, "sites": [["N", "2a", 0.179, 0, 0.3579], ["H", "2a", 0.0046, 0.1087, 0.4754], ["H", "2a", 0.1001, 0.4106, 0.6169], ["H", "2a", 0.1055, 0.6331, 0.6912], ["H", "2a", 0.1653, 0.871, 0.3107], ["H", "2a", 0.2156, 0.0975, 0.2964], ["H", "2a", 0.3144, 0.0636, 0.5511], ["H", "2a", 0.3853, 0.8447, 0.499], ["H", "2a", 0.4801, 0.0561, 0.4497], ["Bi", "2a", 0.2543, 0.1, 0.9587], ["Ge", "2a", 0.2833, 0.4966, 0.1504], ["C", "2a", 0.0188, 0.5424, 0.6168], ["C", "2a", 0.3509, 0.9906, 0.4727], ["S", "2a", 0.0722, 0.5631, 0.2656], ["S", "2a", 0.1048, 0.4407, 0.9492], ["S", "2a", 0.4525, 0.232, 0.1992], ["S", "2a", 0.4882, 0.7408, 0.162]]}}, "notes_on_the_results": {"notes": ["DFT reaches this structure both by itself and after a learned potential has taken the relaxation's first steps. No distortion of lower symmetry was looked for, except any that an order of spins or orbitals brings, so the crystal may be unstable against one.", "Through its 6 S, Bi shares edges with 2 Ge, and corners with 4 Bi (Bi–S–Bi 101 to 130°) and 2 Ge. Through its 4 S, Ge shares edges with 2 Bi, and corners with 2 Bi. That count leaves out N and C.", "The strongest bonds, judged by their lengths, form layers and separate C₂H₈N groups, and the shortest contact between those is H–H at 2.21 Å. That joins two of one kind of part, and not parts of different kinds. Between atoms other than H it is N–S at 3.24 Å.", "The formation energy is relative to N₂ molecules, H₂ molecules, rhombohedral Bi, diamond Ge, graphite and orthorhombic S₈.", "No moments survive from a start with parallel spins.", "The band gap is indirect, from a point near k = (0.24, 0.18, 0.38) to the zone-boundary point k = (0.5, 0, −0.5). The least direct gap lies at a point near k = (0.42, 0.13, −0.58). Here k is in the reciprocal axes of the conventional cell."]}, "run_times": {"relaxation_and_ground_state": ["The learned potential PET-MAD, first guess at the structure, which DFT may not use (34 atoms): 22 s on 4 vCPUs (AMD EPYC).", "Our DFT code, r²SCAN+rVV10 single point, 2 runs (34 atoms, 24 k-points, spin-polarised): 15 to 17 s each on 16 vCPUs (AMD EPYC).", "Our DFT code, r²SCAN+rVV10 single point (34 atoms, 12 k-points): 14 s on 4 vCPUs (AMD EPYC).", "Our DFT code, r²SCAN+rVV10 relaxation, 3 runs (34 atoms): from 21 s (90 k-points, 2 steps) to 41 s (24 k-points, 17 steps) on 16 vCPUs (AMD EPYC), summing to 94 s.", "Our DFT code, r²SCAN+rVV10 single point with band energies, 3 runs (34 atoms, 24 k-points): from 21 s (bands at 62 k-points) to 31 s (bands at 34 k-points) on 16 vCPUs, summing to 78 s.", "Our DFT code, r²SCAN+rVV10+SOC single point with band energies, 2 runs (34 atoms, 12 k-points): 31 s (bands at 15 k-points) and 35 s (with a search for the band edges over many further k-points) on 16 vCPUs (AMD EPYC).", "Together these used 74 vCPU-minutes."]}}